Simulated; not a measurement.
{"formula": "Ta7Co6", "space_group": "R-3m", "property": "a calculation that gave no result", "of": {"calculation": "the phonons' Boltzmann equation", "settings": {"functional": "r2SCAN", "temperature": 300, "grain": 100}}, "method": {"name": "the phonons' Boltzmann equation, for the crystal as relaxed in r²SCAN", "program": "dft"}, "notes": ["The remaining notes are on the crystal's structure and ground state.", "r²SCAN puts the magnetic metals Cr, Fe and Co too low in energy beside many of their compounds, so one that has been made can seem unstable, most of all where that element is among its competing phases."], "caution": "The crystal's structure or ground state is in some doubt; see the notes after the results.", "structure": {"cell": {"a": 4.94, "c": 26.118}, "sites": [["Ta", "3a", 0, 0, 0], ["Ta", "6c", 0, 0, 0.1658], ["Ta", "6c", 0, 0, 0.346], ["Ta", "6c", 0, 0, 0.4501], ["Co", "18h", 0.1627, 0.8373, 0.7449]], "relaxed_in": "r²SCAN", "starting_structure": "a calculated one from the Materials Project"}, "ground_state": {"method": "r²SCAN", "program": "dft", "energy_above_hull_meV_per_atom": 51, "magnetic_order": "ferrimagnetic", "kind_of_order_is_decided_in_this_method": false}, "notes_on_the_results": {"notes": ["The conductivity isn't settled, since in 2 of the first 2 pairs of displaced supercells the electrons settled with other magnetic moments than the crystal's at rest. The supercells have other k-points and another smearing than the ground state, which can change a metal's moments too.", "The remaining notes are on the crystal's structure and ground state.", "The magnetic order is undecided, since the lowest states are too close to rank with confidence. DFT often gives a metal weak moments that the real one lacks, so this one's may not be real.", "In its magnetic order, a distortion strains the crystal by up to 0.6%, which is averaged out in the structure that is given."]}, "run_times": {"this_calculation": ["Drawing of randomly displaced supercells: 2 s on 4 vCPUs (AMD EPYC).", "r²SCAN single point, with its SCF unconverged, 4 runs (spin-polarised): from 6.5 min (39 atoms, 3×3×3 k-mesh) to 32 min (65 atoms, 18 k-points) on 16 vCPUs (AMD EPYC), summing to 73 min.", "r²SCAN single point, 4 runs (spin-polarised): from 36 min (39 atoms, 3×3×3 k-mesh) to 1.7 h (65 atoms, 18 k-points) on 32 vCPUs, summing to 4.1 h.", "Together these used 151 vCPU-hours."]}}